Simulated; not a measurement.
{"formula": "La3TaPd12", "space_group": "P4/mmm", "property": "Bader charges", "method": {"name": "r²SCAN, with Bader's analysis of the density", "program": "our DFT code", "known_error": "In our tests on over 100 crystals, our DFT code's and VASP's mean charges of an element differed by 0.01 e in the median, and by about 0.3 e at most, in perchlorates, where our DFT code's match a calculation with all the electrons."}, "notes": ["Sites are numbered by element in the order of the structure's list, and are given only where an element's atoms differ by 0.05 e or more.", "A Bader charge is not an oxidation state: in a salt it's usually smaller, and in an alloy it also counts how the atoms share the space.", "Our own script averages the atoms' charges, and gives any maximum of the density on a bond between two like atoms of a non-metal or metalloid to those atoms.", "Electrons between the atoms, as in an electride, count as an atom's unless the density has a maximum there.", "The values leave out spin–orbit coupling."], "values": {"mean_charges_e": {"La": 1.46, "Ta": 1.59, "Pd": -0.5}, "charges_of_unlike_sites_e": {"Pd1": -0.51, "Pd2": -0.37, "Pd3": -0.52, "Pd4": -0.5, "Pd5": -0.51}, "mean_basin_volumes_Å3": {"La": 18.0, "Ta": 13.4, "Pd": 17.9}}, "structure": {"cell": {"a": 4.131, "c": 16.558}, "sites": [["La", "1a", 0, 0, 0], ["La", "2g", 0, 0, 0.2544], ["Ta", "1b", 0, 0, 0.5], ["Pd", "1c", 0.5, 0.5, 0], ["Pd", "1d", 0.5, 0.5, 0.5], ["Pd", "2h", 0.5, 0.5, 0.2621], ["Pd", "4i", 0, 0.5, 0.1299], ["Pd", "4i", 0, 0.5, 0.3917]], "relaxed_in": "r²SCAN", "starting_structure": "a calculated one from the Alexandria database"}, "ground_state": {"method": "r²SCAN", "program": "our DFT code", "energy_above_hull_meV_per_atom": 15, "magnetic_order": "none"}, "run_times": {"this_property": ["Our DFT code, r²SCAN single point with Bader charges (16 atoms, 288 k-points): 85 s on 4 vCPUs (Intel Xeon)."]}}